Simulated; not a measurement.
{"formula": "Gd2BiO2", "space_group": "I4/mmm", "property": "surface energy and work function", "of": {"face": "(0 0 1)", "termination": "half a plane of Bi, with Gd at 2.27 Å beneath it as cut"}, "method": {"name": "r²SCAN on a slab", "program": "dft", "known_error": "In our r²SCAN tests on four faces of Fe and Ni, work functions were 0.25 to 1.0 eV too low, and Fe's mean surface energy matched measurement; other magnets' are untested."}, "notes": ["The slab was started in the crystal's magnetic order, and no other was tried at the face.", "The surface stress is rough: in our test on one face of a metal, it went from 0.8 to 1.9 N/m with the mesh and the thickness.", "The moments are sizes, for each element's outermost atoms, however deep those lie. Each is within a sphere whose radius is about 0.4 of its atom's shortest bond, so a change in that bond at the face changes the value by that alone.", "The cut leaves half of one plane on each side, and a face that ends in a whole plane can have very different values.", "The cut breaks 26.2 Gd–Bi (3.58 Å) bonds per nm², for the two new faces together.", "The slab is bare and stoichiometric. A learned potential (PET-OMat, with Tb for Gd) chose its cut and starting positions, from which r²SCAN relaxed it. A reconstruction may have been missed, and no other thickness was tried.", "The values leave out spin–orbit coupling.", "The remaining notes are on the crystal's structure and ground state.", "Without a U, r²SCAN can turn an insulating oxide or halide with moments into a metal.", "r²SCAN can choose the wrong magnetic order in a metal."], "structure": {"cell": {"a": 3.909, "c": 13.64}, "sites": [["Gd", "4e", 0, 0, 0.3335], ["Bi", "2a", 0, 0, 0], ["O", "4d", 0, 0.5, 0.25]], "relaxed_in": "r²SCAN", "starting_structure": "a calculated one from the Materials Project", "slab": {"atoms": 40, "thickness_A": 13.6, "surface_cell": {"a": 7.82, "b": 7.82, "gamma": 90.0}}}, "values": {"surface_energy_J_per_m2": 1.03, "work_function_eV": 5.32, "tensile_surface_stress_averaged_over_directions_N_per_m": -0.3, "outer_atoms_move_out_from_slab_middle_A": {"Bi": -0.07}, "moment_within_spheres_of_topmost_atoms_μB": {"Gd": 6.83}, "their_moment_within_spheres_in_the_crystal_μB": {"Gd": 6.85}}, "ground_state": {"method": "r²SCAN", "program": "dft", "energy_above_hull_meV_per_atom": 0, "magnetic_order": "antiferromagnetic"}, "notes_on_the_results": {"notes": ["Another cut of this face gives 1.28 J/m², as the mean of its two sides."]}, "run_times": {"this_property": ["The learned potential PET-OMat, first guess at the structure, which DFT may not use (10 atoms): 11 s on 4 vCPUs (AMD EPYC).", "The learned potential PET-OMat, screening and relaxations of candidate slabs, 3 runs (at most 96 atoms): from 52 s (1 face) to 2.8 min (12 faces) on 16 vCPUs, summing to 5.0 min.", "r²SCAN relaxation in a fixed cell, 5 runs (spin-polarised, cell with vacuum): from 7.7 min (30 atoms, 25 k-points, 6 steps) to 14 min (40 atoms, 25 k-points, 4 steps) on 16 vCPUs (AMD EPYC), summing to 49 min.", "r²SCAN single point, 9 runs (spin-polarised): from 1.9 min (10 atoms, 10×10×10 k-mesh) to 13 min (40 atoms, 49 k-points, cell with vacuum) on 16 vCPUs, summing to 55 min.", "Together these used 29 vCPU-hours.", "These runs were for 5 cuts of its faces together."]}}